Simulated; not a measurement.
{"formula": "ThGeS", "space_group": "I4/mmm", "property": "orbital make-up of the electronic states", "method": {"name": "r²SCAN, with Löwdin's projections of the states", "program": "our DFT code", "known_error": "In our tests on 61 crystals, our DFT code and VASP agreed within 0.05 eV on a centre and 1 point on a share nine times in ten, but another choice of orbitals often changes a share by 10 to 60% of itself, and typically moves a centre by 0.1 eV, or by 0.3 for an early metal's d and 0.7 for a metal's p."}, "notes": ["Our DFT code projects the states on free atoms' orbitals, made orthogonal by Löwdin's method, and our own script averages over energy, so counts and shares are approximate.", "A shell's centre is the mean energy of the middle 80% of its filled states, over all its element's atoms, and its marks are the means around their 10% and 90% points. Its count includes its share of the bonds, so a formally empty shell has one too.", "Energies are from the Fermi level, and states are counted down to −12 eV, or −17 for Th 6d, Ge 4s, Ge 4p and S 3p. A shell may have gaps between its marks, so its centre is a mean and needn't be a level. Weight in a distant band can pull a mark far out, and the centre too.", "Densities of states are of both spins, and are converged to about 5%, except beside narrow peaks and in dips. Those at the Fermi level are averaged over about 0.1 eV, so beside a steep edge they take in its tail.", "The rest of the states lies in shells that aren't named, such as most elements' outer s, or in no orbital, as between the atoms. Most metals' empty p shells aren't projected on, so their neighbours' counts and shares take in part of that weight.", "The d shell of Th is wide enough to take in part of the neighbours' states, so its weight in the filled states and at the Fermi level can be too high.", "The f shell of Th is empty in the free atom, so its count is mixed in from other states, and its weight in the filled states and at the Fermi level depends much on the projection.", "These states are calculated without spin–orbit coupling, which would split Th 5f and Th 6d."], "caution": "The crystal's structure or ground state is in some doubt; see the notes after the results.", "values": {"filled_shells": {"Th 6d": {"electrons_per_atom": 2.5, "centre_eV": null, "lower_mark_eV": null, "upper_mark_eV": -1.1}, "Th 5f": {"electrons_per_atom": 0.6, "centre_eV": -2.47, "lower_mark_eV": -5.0, "upper_mark_eV": -0.4}, "Ge 4s": {"electrons_per_atom": 1.4, "centre_eV": -8.1, "lower_mark_eV": -10.3, "upper_mark_eV": -4.1}, "Ge 4p": {"electrons_per_atom": 2.6, "centre_eV": -2.47, "lower_mark_eV": null, "upper_mark_eV": -0.9}, "S 3p": {"electrons_per_atom": 4.5, "centre_eV": -4.26, "lower_mark_eV": -5.5, "upper_mark_eV": -2.8}}, "states_at_the_fermi_level_per_eV_per_atom": 0.22, "mean_states_per_eV_per_atom_in_ranges_from_the_fermi_level": {"−1.5 to 0 eV": 0.42, "−0.3 to 0 eV": 0.26, "0 to 0.3 eV": 0.11, "0 to 1.5 eV": 0.5}, "shares_at_the_fermi_level_percent": {"Ge 4p": 34, "Th 6d": 28, "Th 5f": 25, "Ge 4s": 6, "S 3p": 4, "the rest": 4}, "states_at_the_fermi_level_per_eV_per_atom_of_its_element": {"Th 6d": 0.18, "Th 5f": 0.16, "Ge 4s": 0.041, "Ge 4p": 0.22, "S 3p": 0.025}}, "structure": {"cell": {"a": 3.967, "c": 17.165}, "sites": [["Th", "4e", 0, 0, 0.1391], ["Ge", "4c", 0, 0.5, 0], ["S", "4e", 0, 0, 0.3122]], "relaxed_in": "r²SCAN", "starting_structure": "a measured one from the Crystallography Open Database"}, "ground_state": {"method": "r²SCAN", "program": "our DFT code", "energy_above_hull_meV_per_atom": 0, "magnetic_order": "none"}, "notes_on_the_results": {"notes": ["Part of Th 6d lies far down, among the s bands, which pull its lower mark down to −10.6 eV, and can pull its centre too, which comes out at −3.96 eV, so neither is given as a value.", "Part of Ge 4p lies far down, among the s bands, which pull its lower mark down to −7.1 eV, so that isn't given as a value.", "Within 1.5 eV of the Fermi level the density of states, per eV and atom and averaged over about 0.1 eV, is highest (1.32) at +1.45 eV. Within 1.5 eV of the Fermi level it is lowest (0.083) at +0.20 eV.", "The remaining notes are on the crystal's structure and ground state.", "Learned potentials relaxed some other structures of this formula and put them higher, and DFT didn't calculate them, so one may still be lower."]}, "run_times": {"this_property": ["Our DFT code, r²SCAN single point with density of states (6 atoms, 9×9×9 k-mesh, 17×17×17 k-mesh for the density of states): 17 s on 16 vCPUs (AMD EPYC)."]}}